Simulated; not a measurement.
{"formula": "BaTiV2O8", "space_group": "P-3m1", "property": "phonon spectrum", "method": {"name": "harmonic phonons by finite displacements in r²SCAN", "program": "Our DFT code for the forces and phonopy 4.13 for the interpolation, with our own scripts for the force constants and sums", "known_error": "In our tests of r²SCAN, 11 of 136 crystals with a measured structure had an imaginary mode, and in 7 crystals whose lowest mode was at 20i to 73i cm⁻¹, VASP's lay within 9 cm⁻¹ of it."}, "notes": ["The force constants are from frozen waves at 4 distinct wavevectors, on a superlattice that is at least 11 Å across.", "The LO–TO splitting is from Born charges and ε∞ found by perturbation theory in our DFT code with r²SCAN.", "The zone's boundary is listed only where a wave doubles the cell.", "The dispersion's lines are in the reciprocal axes of the conventional cell, and run from Γ up to the wave that doubles the primitive cell. A point with * is interpolated, which is least sure for the lowest branches, and can make a real mode imaginary. At ζ = 0 the longitudinal modes have their shift for that direction.", "A negative frequency is an imaginary one.", "The remaining notes are on the crystal's structure and ground state.", "In our tests on thirteen oxides of pentavalent V, the gap in r²SCAN was from 13% narrower than the measured one to 30% wider, and more often wider."], "caution": "Some of these results are doubtful; see the notes after them.", "values": {"has_imaginary_modes": true, "most_imaginary_frequency_cm-1": -35, "most_imaginary_at": "L", "highest_frequency_cm-1": 1018, "optical_frequencies_at_gamma_cm-1": [14, 46, 46, 98, 98, 127, 132, 165, 165, 197, 197, 222, 234, 234, 302, 302, 322, 368, 368, 412, 415, 415, 416, 416, 429, 715, 715, 718, 718, 859, 951, 954, 988], "frequencies_at_zone_boundary_cm-1": {"L": [-35, 59, 63, 95, 97, 114, 139, 155, 163, 185, 186, 190, 195, 236, 258, 263, 269, 273, 291, 300, 304, 351, 383, 394, 403, 416, 417, 450, 720, 727, 783, 867, 887, 942, 953, 1010], "A": [-32, -32, 17, 63, 63, 98, 100, 100, 127, 130, 155, 155, 192, 192, 230, 243, 243, 304, 304, 319, 367, 367, 405, 406, 406, 423, 423, 507, 716, 716, 717, 717, 946, 965, 975, 991], "M": [30, 34, 53, 74, 79, 122, 144, 145, 170, 176, 181, 191, 203, 249, 258, 264, 266, 275, 292, 299, 299, 341, 389, 394, 403, 413, 423, 462, 720, 727, 774, 875, 894, 943, 948, 1018]}, "dispersion_cm-1": {"(ζ, 0, 0)": {"ζ = 0": [0, 0, 0, 14, 46, 46, 98, 98, 127, 132, 165, 165, 197, 197, 222, 234, 300, 302, 322, 368, 368, 374, 412, 415, 416, 416, 429, 457, 715, 718, 718, 859, 951, 954, 956, 988], "ζ = 1/4*": [32, 39, 48, 62, 70, 113, 123, 129, 135, 152, 182, 184, 200, 204, 206, 241, 289, 303, 309, 335, 349, 374, 391, 397, 406, 413, 415, 467, 717, 724, 751, 864, 921, 948, 950, 1010], "ζ = 1/2": [30, 34, 53, 74, 79, 122, 144, 145, 170, 176, 181, 191, 203, 249, 258, 264, 266, 275, 292, 299, 299, 341, 389, 394, 403, 413, 423, 462, 720, 727, 774, 875, 894, 943, 948, 1018]}, "(ζ, ζ, 0)": {"ζ = 0": [0, 0, 0, 14, 46, 46, 98, 98, 127, 132, 165, 165, 197, 197, 222, 234, 300, 302, 322, 368, 368, 374, 412, 415, 416, 416, 429, 457, 715, 718, 718, 859, 951, 954, 956, 988], "ζ = 1/3*": [-23, 40, 40, 115, 130, 130, 136, 155, 155, 194, 194, 200, 218, 231, 231, 269, 275, 283, 283, 319, 319, 336, 364, 364, 394, 418, 418, 465, 730, 730, 773, 883, 883, 944, 944, 1014], "ζ = 1/2": [30, 34, 53, 74, 79, 122, 144, 145, 170, 176, 181, 191, 203, 249, 258, 264, 266, 275, 292, 299, 299, 341, 389, 394, 403, 413, 423, 462, 720, 727, 774, 875, 894, 943, 948, 1018]}, "(0, 0, ζ)": {"ζ = 0": [0, 0, 0, 14, 46, 46, 98, 98, 127, 165, 165, 168, 197, 197, 222, 234, 234, 302, 302, 323, 368, 368, 412, 415, 415, 416, 416, 502, 715, 715, 718, 718, 951, 953, 985, 988], "ζ = 1/4*": [7, 7, 16, 46, 46, 59, 101, 101, 127, 154, 160, 160, 194, 194, 226, 239, 239, 303, 303, 321, 368, 368, 408, 409, 409, 421, 421, 505, 715, 715, 718, 718, 948, 959, 980, 990], "ζ = 1/2": [-32, -32, 17, 63, 63, 98, 100, 100, 127, 130, 155, 155, 192, 192, 230, 243, 243, 304, 304, 319, 367, 367, 405, 406, 406, 423, 423, 507, 716, 716, 717, 717, 946, 965, 975, 991]}}, "density_of_states": {"bin_width_cm-1": 100, "percent_of_modes": [12, 23, 16, 16, 11, 0, 0, 9, 4, 8, 2], "percent_imaginary": 0.9}, "mean_frequency_cm-1": null, "zero_point_energy_meV_per_atom": null, "vibrational_entropy_J_per_K_mol_atoms": null, "isochoric_heat_capacity_J_per_K_mol_atoms": null}, "structure": {"cell": {"a": 5.505, "c": 7.115}, "sites": [["Ba", "1a", 0, 0, 0], ["Ti", "1b", 0, 0, 0.5], ["V", "2d", "1/3", "2/3", 0.2603], ["O", "2d", "1/3", "2/3", 0.029], ["O", "6i", 0.1607, 0.8393, 0.3331]], "relaxed_in": "r²SCAN", "starting_structure": "a calculated one, made by putting other elements into a structure from the Materials Project or the Crystallography Open Database and relaxing it with the learned potential PET-OMat"}, "ground_state": {"method": "r²SCAN", "program": "our DFT code", "energy_above_hull_meV_per_atom": 0, "magnetic_order": "none"}, "notes_on_the_results": {"notes": ["There are imaginary modes at 2 of the 4 wavevectors that were calculated. The lowest calculated mode is 35i cm⁻¹ at L. It has 62% of its kinetic energy on Ba and 34% on O, and moves the atoms mostly perpendicular to c. So the crystal would distort at 0 K, unless zero-point motion prevents it. Heat can make such a structure stable, which harmonic phonons can't show.", "The optical frequencies at Γ are without the shift of the longitudinal modes, which takes none above the highest.", "The sums over the modes don't count as values, since they need every mode to be real. With every imaginary mode, which is 0.9% of all, taken as a real one of the same size, the sums over the zone give a mean frequency of 375 cm⁻¹, a zero-point energy of 69.7 meV per atom, and at 298 K an entropy of 22.7 and a heat capacity of 18.6 J/(K·mol of atoms). The lowest gap in the spectrum runs from 507 to 715 cm⁻¹."]}, "run_times": {"this_property": ["Our DFT code, r²SCAN single point (12 atoms, 144 k-points): 11 s on 4 vCPUs (AMD EPYC).", "Our DFT code, r²SCAN single point, 41 runs: from 10 s (12 atoms, 144 k-points) to 41 s (24 atoms, 72 k-points) on 16 vCPUs (AMD EPYC), summing to 16 min.", "Our DFT code, r²SCAN DFPT permittivity and Born charges with their ground state (12 atoms, 100 k-points, further k-points of its own for the field's response): 12 s on 16 vCPUs (AMD EPYC).", "phonopy, phonon spectrum and thermal properties from given force constants (12 atoms): 4 s on 4 vCPUs (AMD EPYC).", "phonopy, phonon density of states from given force constants (12 atoms): 3 s on 4 vCPUs (AMD EPYC).", "phonopy, phonon dispersion from given force constants (12 atoms): 2 s on 4 vCPUs (AMD EPYC).", "Together these used 4.3 vCPU-hours."]}}